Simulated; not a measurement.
{"material": "C2/m CuAl(001) on Fm-3m TaN(100)", "family": "joints between two conductors", "design": {"substrate": "TaN Fm-3m", "film": "CuAl", "fit": 1}, "method": "One abrupt interface between two stoichiometric slabs in vacuum, at 0 K, with the film strained to the substrate. Indices are on the axes of each space group's standard setting. Each crystal was relaxed beforehand in r²SCAN+rVV10 in VASP. The learned potential PET-MAD ranked its faces and endings, and with D3 chose the arrangement, and but for magnetic metals and some other magnets set the film's thinning and inner displacements and each slab's far face, which DFT holds as they are. r²SCAN+rVV10 in our DFT code (PAW, 480 eV, dipole correction) relaxed up to 6 Å on each side of the interface, and the same atoms of each slab alone, for up to three pairs of endings. The values are those of the pair with the highest work of separation less the cost of its two cuts, which is the potential's less what the bare slabs gain in DFT.", "check_against_measurements": {"summary": "The works were compared with published values for 30 pairs. The 6 pairs of solid elements, whose values rest on estimated surface energies, were 0.27 J/m² off (root mean square), but the 24 of a metal on a carbide, nitride or boride, mostly measured as liquid drops and then raised by 28% (the median by which the solid metals' calculated surface energies exceed their liquids' measured surface tensions), were 1.3 J/m² too high on average, and their differences hardly beat predicting none (1.15 against 1.26 J/m²). The work functions of 41 faces, nearly all of elements, were 0.31 eV off, and 0.11 eV too low on average. Works between other compounds, and the distance, are unchecked. About a fifth of the library was added after this comparison: most of its magnets, ordered alloys and semimetals, every crystal of over 24 atoms, and those with Pr, Nd or a noble gas.", "properties": {"work of separation": {"bar": "missed, with an error in a change of 1.18 J/m², against a bar of 0.45 and 1.44 for predicting no change", "least_change_taken_as_resolved": "1.45 J/m²"}, "contact potential": {"bar": "missed, with an error in a change of 0.41 eV, against a bar of 0.30 and 0.82 for predicting no change", "least_change_taken_as_resolved": "0.45 eV"}}}, "warnings": ["Nothing tests how far the two crystals would react in time, or whether this interface could be grown. Other faces, endings or oxygen contents can give very different values."], "substrate": {"formula": "TaN", "space_group": "Fm-3m", "lattice_lengths_A": [4.389, 4.389, 4.389], "face": "(100)", "cells_in_the_ending": 1, "outer_planes_before_relaxing": "TaN, TaN at 2.2 Å", "on_the_relaxed_bare_face": "each element's outermost atom lies at a depth of 0.0 Å for N and 0.4 Å for Ta", "bare_work_function_eV": 3.09}, "film": {"formula": "CuAl", "space_group": "C2/m", "lattice_lengths_A": [11.932, 4.062, 6.834], "face": "(001)", "cells_in_the_ending": 1, "outer_planes_before_relaxing": "CuAl₂, Cu₂ at 1.3 Å, Al₂ at 2.7 Å", "on_the_relaxed_bare_face": "each element's outermost atom lies at a depth of 0.0 Å for Al and 0.0 Å for Cu", "note": "The lattice lengths are the unstrained crystal's, and the bare levels the strained film's.", "bare_work_function_eV": 4.08}, "fit": "3 cells of CuAl(001) on 8 of TaN(100), with [130] along [001], in 77.0 Å² and 186 atoms; the film is strained by +4.0% and +1.9% in the plane and −2.1% along its normal", "values": {"work_of_separation_J_per_m2": 1.95, "shortest_distance_across_A": 2.0, "contact_potential_eV": 0.98}, "standard_errors": {}, "definitions": {"work_of_separation_J_per_m2": "The energy to part the interface into two relaxed slabs, with the film still strained.", "shortest_distance_across_A": "The shortest distance between an atom of the substrate and one of the film.", "contact_potential_eV": "The film's work function less the substrate's, on the bare faces that join."}, "search": ["the learned potential PET-MAD, with D3's dispersion, relaxed 30 placings of 3 pairs of endings, and has a work of separation of 1.80 J/m² for this one", "TaN ends, before relaxing and in one cell of its face, in TaN, TaN at 2.2 Å", "CuAl ends, before relaxing and in one cell of its face, in CuAl₂, Cu₂ at 1.3 Å, Al₂ at 2.7 Å"], "other_endings": ["in the same DFT with CuAl ending in Cu₂, Al₂ at 1.4 Å, Al at 1.7 Å, Cu₂ at 3.0 Å, which ranks 0.15 J/m² behind: contact potential +1.41 eV and work of separation 1.79 J/m², with a bare work function of 4.50 eV for CuAl and Cu–N nearest across (its joined cell's furthest atom, of N, moved 0.36 Å)", "in the same DFT with CuAl ending in Cu₂, CuAl₂ at 1.3 Å, Cu₂ at 2.7 Å, which ranks 0.21 J/m² behind: contact potential +1.75 eV and work of separation 1.88 J/m², with a bare work function of 4.85 eV for CuAl and Cu–N nearest across (its joined cell's furthest atom, of Cu, moved 0.69 Å)"], "bonding": "shortest distance across 2.00 Å (Al–N, the film's atom first); contacts within 1.17 times their covalent radii and 0.7 Å of both atoms' shortest: Al–N 5.2 per nm² at 2.00–2.04 Å, Al–Ta 5.2 per nm² at 2.64–3.16 Å, Cu–Ta 6.5 per nm² at 2.64–3.00 Å", "structure": {"cell_A": [[6.206, 6.206, 0.0], [-6.206, 6.206, 0.0], [0.0, 0.0, 43.2]], "symbols": "Ta N Ta N Ta N Ta N Ta N Ta N Ta N Ta N Ta N Ta N Ta N Ta N Ta N Ta N Ta N Ta N Ta N Ta N Ta N Ta N Ta N Ta N Ta N Ta N Ta N Ta N Ta N Ta N Ta N Ta N Ta N Ta N Ta N Ta N Ta N Ta N Ta N Ta N Ta N Ta N Ta N Ta N Ta N Ta N Ta N Ta N Ta N Ta N Cu Cu Al Al Al Cu Cu Al Cu Al Cu Cu Al Al Al Cu Cu Al Cu Al Cu Cu Al Al Al Cu Cu Al Cu Al Cu Cu Al Al Al Cu Cu Al Cu Al Cu Cu Al Al Al Cu Cu Al Cu Al Cu Cu Al Al Al Cu Cu Al Cu Al Cu Cu Al Al Al Cu Cu Al Cu Al Cu Cu Al Al Al Cu Cu Al Cu Al Cu Cu Al Al Al Cu Cu Al Cu Al", "substrate_atoms": 96, "positions_from_the_learned_potential_A": [[-1.83, 4.55, 7.7], [2.83, 9.21, 7.34], [2.87, 9.23, 9.63], [-1.79, 4.58, 9.88], [-1.84, 4.57, 12.1], [2.8, 9.22, 11.88], [2.94, 9.39, 14.14], [-1.61, 4.67, 14.22], [-1.92, 4.59, 16.35], [2.9, 9.11, 16.44], [2.85, 9.23, 18.94], [-1.74, 4.51, 18.44], [-1.83, 7.65, 7.7], [-3.38, 6.11, 7.34], [-3.34, 6.13, 9.63], [-1.79, 7.68, 9.88], [-1.84, 7.67, 12.1], [-3.4, 6.11, 11.88], [-3.39, 6.03, 14.14], [-1.84, 7.56, 14.38], [-1.74, 7.63, 16.6], [-3.4, 6.24, 16.37], [-3.28, 5.96, 18.56], [-1.82, 7.67, 18.86], [1.27, 1.45, 7.7], [5.93, 6.11, 7.34], [5.97, 6.13, 9.63], [1.31, 1.48, 9.88], [1.26, 1.46, 12.1], [5.91, 6.11, 11.88], [5.99, 6.23, 14.1], [1.4, 1.52, 14.39], [1.28, 1.56, 16.6], [-0.12, 12.26, 16.34], [5.89, 6.23, 18.51], [1.35, 1.38, 18.82], [1.27, 4.55, 7.7], [-0.28, 3.0, 7.34], [-0.24, 3.02, 9.63], [1.31, 4.58, 9.88], [1.26, 4.57, 12.1], [-0.3, 3.01, 11.88], [-0.26, 2.93, 14.09], [1.29, 4.46, 14.38], [1.35, 4.47, 16.6], [-0.35, 3.05, 16.34], [-0.25, 2.95, 18.56], [1.22, 4.61, 18.82], [1.27, 7.65, 7.7], [-0.28, 6.11, 7.34], [-0.24, 6.13, 9.63], [1.31, 7.68, 9.88], [1.26, 7.67, 12.1], [-0.3, 6.11, 11.88], [-0.1, 6.2, 14.13], [1.43, 7.83, 14.23], [1.2, 7.69, 16.37], [-0.22, 6.0, 16.35], [-0.24, 6.23, 18.51], [1.4, 7.64, 18.46], [1.27, 10.76, 7.7], [-0.28, 9.21, 7.34], [-0.24, 9.23, 9.63], [1.31, 10.79, 9.88], [1.26, 10.77, 12.1], [-0.3, 9.22, 11.88], [-0.35, 9.15, 14.09], [1.15, 10.73, 14.21], [1.45, 10.73, 16.33], [-0.29, 9.32, 16.36], [-0.18, 9.13, 18.55], [1.3, 10.76, 18.4], [4.38, 4.55, 7.7], [2.83, 3.0, 7.34], [2.87, 3.02, 9.63], [4.42, 4.58, 9.88], [4.36, 4.57, 12.1], [2.8, 3.01, 11.88], [2.95, 3.04, 14.09], [4.44, 4.65, 14.38], [4.37, 4.63, 16.6], [2.96, 2.99, 16.33], [2.84, 3.04, 18.66], [4.54, 4.54, 18.85], [4.38, 7.65, 7.7], [2.83, 6.11, 7.34], [2.87, 6.13, 9.63], [4.42, 7.68, 9.88], [4.36, 7.67, 12.1], [2.8, 6.11, 11.88], [2.78, 6.06, 14.08], [4.3, 7.65, 14.29], [4.46, 7.57, 16.45], [2.76, 6.14, 16.28], [2.91, 6.1, 18.55], [4.35, 7.71, 18.57], [-0.67, 0.88, 35.86], [0.93, 2.95, 35.77], [3.17, 7.09, 34.87], [-1.23, 2.95, 34.83], [-4.94, 7.08, 34.44], [-2.86, 2.95, 33.13], [5.0, 7.09, 33.14], [2.51, 2.95, 31.97], [-5.15, 7.09, 31.91], [-0.41, 2.95, 31.9], [-2.87, 2.94, 30.66], [5.03, 7.1, 30.59], [-5.21, 7.06, 29.38], [3.08, 7.09, 29.17], [-1.04, 2.97, 28.96], [1.13, 2.93, 27.75], [-3.38, 7.1, 27.68], [0.38, 0.88, 26.46], [-1.09, 2.95, 26.42], [3.64, 7.09, 26.38], [1.15, 2.95, 25.16], [-3.35, 7.07, 25.12], [-1.13, 2.98, 23.95], [0.95, 0.95, 23.6], [3.0, 7.17, 23.47], [5.19, 6.99, 22.12], [0.47, 2.94, 22.03], [-1.96, 2.94, 21.29], [-3.36, 5.06, 21.09], [-4.75, 7.14, 20.8], [-0.67, 9.16, 35.86], [0.93, 11.22, 35.77], [-3.04, 9.16, 34.87], [4.98, 5.02, 34.83], [1.26, 9.15, 34.44], [3.34, 5.02, 33.13], [-1.21, 9.15, 33.14], [-3.7, 5.02, 31.97], [1.05, 9.16, 31.91], [-0.41, 11.23, 31.9], [3.34, 5.01, 30.66], [-1.17, 9.17, 30.59], [0.99, 9.13, 29.38], [-3.13, 9.16, 29.17], [-1.04, 11.24, 28.96], [1.13, 11.21, 27.75], [2.82, 9.16, 27.68], [0.38, 9.15, 26.46], [-1.09, 11.22, 26.42], [-2.57, 9.15, 26.38], [1.16, 11.24, 25.15], [2.85, 9.15, 25.11], [5.01, 5.09, 23.91], [0.78, 9.14, 23.76], [-3.06, 9.14, 23.69], [-1.03, 9.15, 22.17], [0.58, 11.27, 22.22], [4.32, 4.9, 20.84], [2.86, 7.02, 21.1], [1.39, 9.15, 21.17], [-0.67, 5.02, 35.86], [0.93, 7.08, 35.77], [-3.04, 5.02, 34.87], [-1.23, 7.09, 34.83], [1.26, 5.01, 34.44], [-2.86, 7.09, 33.13], [-1.21, 5.02, 33.14], [2.51, 7.09, 31.97], [1.05, 5.02, 31.91], [-0.41, 7.09, 31.9], [-2.87, 7.08, 30.66], [-1.17, 5.03, 30.59], [0.99, 4.99, 29.38], [-3.13, 5.02, 29.17], [-1.04, 7.11, 28.96], [1.13, 7.07, 27.75], [2.82, 5.03, 27.68], [0.38, 5.02, 26.46], [-1.09, 7.08, 26.42], [-2.57, 5.02, 26.38], [1.18, 7.06, 25.16], [2.85, 5.03, 25.12], [-1.16, 7.01, 23.92], [0.99, 4.97, 23.56], [-3.22, 4.95, 23.48], [-1.05, 5.07, 22.22], [0.51, 7.01, 22.07], [-1.92, 7.17, 20.9], [2.82, 2.97, 21.39], [1.44, 4.94, 20.76]], "relaxed_positions_A": [[-1.83, 4.55, 7.7], [2.83, 9.21, 7.34], [2.87, 9.23, 9.63], [-1.79, 4.58, 9.88], [-1.84, 4.57, 12.1], [2.8, 9.22, 11.88], [2.89, 9.37, 14.19], [-1.57, 4.54, 14.18], [-1.9, 4.52, 16.29], [2.89, 9.12, 16.44], [2.82, 9.22, 19.03], [-1.81, 4.48, 18.42], [-1.83, 7.65, 7.7], [-3.38, 6.11, 7.34], [-3.34, 6.13, 9.63], [-1.79, 7.68, 9.88], [-1.84, 7.67, 12.1], [-3.4, 6.11, 11.88], [-3.36, 5.93, 14.15], [-1.92, 7.55, 14.41], [-1.86, 7.66, 16.67], [-3.39, 6.1, 16.38], [-3.28, 6.05, 18.59], [-1.85, 7.68, 19.02], [1.27, 1.45, 7.7], [5.93, 6.11, 7.34], [5.97, 6.13, 9.63], [1.31, 1.48, 9.88], [1.26, 1.46, 12.1], [5.91, 6.11, 11.88], [5.92, 6.2, 14.14], [1.41, 1.35, 14.4], [1.33, 1.5, 16.66], [-0.19, 12.22, 16.36], [5.89, 6.15, 18.52], [1.29, 1.39, 18.93], [1.27, 4.55, 7.7], [-0.28, 3.0, 7.34], [-0.24, 3.02, 9.63], [1.31, 4.58, 9.88], [1.26, 4.57, 12.1], [-0.3, 3.01, 11.88], [-0.15, 2.85, 14.06], [1.27, 4.52, 14.33], [1.38, 4.46, 16.65], [-0.26, 3.02, 16.36], [-0.32, 2.89, 18.56], [1.21, 4.59, 18.85], [1.27, 7.65, 7.7], [-0.28, 6.11, 7.34], [-0.24, 6.13, 9.63], [1.31, 7.68, 9.88], [1.26, 7.67, 12.1], [-0.3, 6.11, 11.88], [-0.2, 6.26, 14.18], [1.52, 7.66, 14.17], [1.25, 7.67, 16.29], [-0.25, 6.03, 16.39], [-0.35, 6.19, 18.53], [1.35, 7.64, 18.4], [1.27, 10.76, 7.7], [-0.28, 9.21, 7.34], [-0.24, 9.23, 9.63], [1.31, 10.79, 9.88], [1.26, 10.77, 12.1], [-0.3, 9.22, 11.88], [-0.31, 9.02, 14.12], [1.09, 10.71, 14.17], [1.38, 10.68, 16.29], [-0.29, 9.23, 16.41], [-0.24, 9.08, 18.59], [1.3, 10.72, 18.37], [4.38, 4.55, 7.7], [2.83, 3.0, 7.34], [2.87, 3.02, 9.63], [4.42, 4.58, 9.88], [4.36, 4.57, 12.1], [2.8, 3.01, 11.88], [2.88, 2.96, 14.06], [4.49, 4.47, 14.39], [4.32, 4.51, 16.66], [2.86, 2.97, 16.17], [2.82, 3.01, 18.74], [4.46, 4.51, 18.93], [4.38, 7.65, 7.7], [2.83, 6.11, 7.34], [2.87, 6.13, 9.63], [4.42, 7.68, 9.88], [4.36, 7.67, 12.1], [2.8, 6.11, 11.88], [2.92, 5.93, 14.04], [4.29, 7.69, 14.24], [4.45, 7.58, 16.42], [2.82, 6.09, 16.29], [2.92, 6.14, 18.55], [4.3, 7.72, 18.52], [-0.74, 0.92, 35.99], [0.86, 2.98, 35.9], [3.1, 7.12, 35.0], [-1.29, 2.98, 34.97], [-5.01, 7.12, 34.58], [-2.93, 2.98, 33.26], [4.93, 7.12, 33.27], [2.44, 2.98, 32.1], [-5.22, 7.12, 32.04], [-0.48, 2.99, 32.04], [-2.94, 2.97, 30.79], [4.97, 7.13, 30.72], [-5.28, 7.1, 29.52], [3.01, 7.12, 29.3], [-1.11, 3.0, 29.09], [1.06, 2.97, 27.89], [-3.45, 7.13, 27.81], [0.31, 0.91, 26.6], [-1.16, 2.98, 26.56], [3.57, 7.12, 26.52], [1.1, 2.99, 25.3], [-3.4, 7.11, 25.22], [-1.18, 3.01, 24.03], [0.85, 0.95, 23.73], [2.92, 7.17, 23.52], [5.12, 7.04, 22.23], [0.46, 2.99, 22.15], [-1.93, 2.98, 21.27], [-3.39, 5.08, 21.09], [-4.81, 7.19, 20.9], [-0.74, 9.19, 35.99], [0.86, 11.26, 35.9], [-3.11, 9.19, 35.0], [4.91, 5.05, 34.97], [1.2, 9.19, 34.58], [3.28, 5.05, 33.26], [-1.27, 9.19, 33.27], [-3.76, 5.05, 32.1], [0.99, 9.19, 32.04], [-0.48, 11.26, 32.04], [3.27, 5.04, 30.79], [-1.24, 9.2, 30.72], [0.93, 9.17, 29.52], [-3.19, 9.19, 29.3], [-1.11, 11.28, 29.09], [1.06, 11.24, 27.89], [2.76, 9.2, 27.81], [0.31, 9.19, 26.6], [-1.16, 11.26, 26.56], [-2.64, 9.19, 26.52], [1.13, 11.26, 25.3], [2.81, 9.18, 25.19], [5.0, 5.08, 24.01], [0.76, 9.18, 23.84], [-3.18, 9.18, 23.73], [-1.1, 9.2, 22.3], [0.52, 11.32, 22.19], [4.28, 4.95, 20.91], [2.82, 7.06, 21.1], [1.31, 9.18, 21.2], [-0.74, 5.05, 35.99], [0.86, 7.12, 35.9], [-3.11, 5.05, 35.0], [-1.29, 7.12, 34.97], [1.2, 5.05, 34.58], [-2.93, 7.12, 33.26], [-1.27, 5.05, 33.27], [2.44, 7.12, 32.1], [0.99, 5.05, 32.04], [-0.48, 7.12, 32.04], [-2.94, 7.11, 30.79], [-1.24, 5.06, 30.72], [0.93, 5.03, 29.52], [-3.19, 5.05, 29.3], [-1.11, 7.14, 29.09], [1.06, 7.11, 27.89], [2.76, 5.06, 27.81], [0.31, 5.05, 26.6], [-1.16, 7.12, 26.56], [-2.64, 5.05, 26.52], [1.14, 7.11, 25.3], [2.8, 5.06, 25.22], [-1.19, 7.07, 24.02], [0.9, 5.02, 23.68], [-3.3, 5.02, 23.53], [-1.1, 5.11, 22.27], [0.5, 7.04, 22.14], [-1.96, 7.21, 21.01], [2.78, 3.01, 21.39], [1.38, 4.97, 20.8]], "largest_force_eV_per_A": 0.071}, "run_times": ["structure search with the learned potential PET-MAD and D3 (186 atoms): 316 s on 16 vCPUs (AMD EPYC).", "r²SCAN+rVV10 relaxation of a slab in our DFT code, 10 runs (90 to 186 atoms): 76 to 1,687 s each on 16 vCPUs (AMD EPYC, Intel Xeon).", "r²SCAN+rVV10 single point of a slab in our DFT code, 7 runs (90 to 186 atoms): 89 to 629 s each on 16 vCPUs (AMD EPYC, Intel Xeon)."]}